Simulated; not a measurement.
{"formula": "Cu2O(SO4)", "space_group": "C2/m", "property": "relaxed structure and ground state", "method": {"name": "r²SCAN0", "program": "dft", "in_general": "The crystal is relaxed with density functional theory in a plane-wave PAW code, using r²SCAN0, a hybrid of r²SCAN with a quarter of exact exchange, with spin. DFT starts from a learned potential's guess (PET-MAD or PET-OMat) where that lies near the starting structure, and from the starting structure too where the guess goes far. A few collinear magnetic orders are tried wherever a moment survives, and the relaxation keeps the starting symmetry unless such an order lowers it. All this is at 0 K, for perfectly ordered crystals, without zero-point energy, spin–orbit coupling, a Hubbard U or long-range dispersion forces. Here r²SCAN relaxes each crystal first and searches its magnetic orders. r²SCAN0 then relaxes it again on a coarser k-mesh, and its energy is corrected to the usual mesh by the change that r²SCAN shows between the two. In HSE06, where we tested it, that leaves an error of about 2 meV per atom in an insulator, and up to 20 in a metal. Where both functionals give a crystal no moments and a gap of over 0.15 eV, and r²SCAN shows that the coarser mesh displaces its structure, that is corrected in the same way."}, "structure": {"cell": {"a": 9.353, "b": 6.269, "c": 7.625, "beta": 122.32}, "sites": [["Cu", "4e", 0.25, 0.25, 0], ["Cu", "4i", 0.0696, 0, 0.2172], ["S", "4i", 0.3976, 0, 0.6859], ["O", "4i", 0.1512, 0, 0.0222], ["O", "4i", 0.2911, 0, 0.4606], ["O", "4i", 0.3004, 0, 0.7831], ["O", "8j", 0.008, 0.3093, 0.7499]], "relaxed_in": "r²SCAN0", "starting_structure": "a measured one from the Crystallography Open Database", "before_relaxation": {"space_group": "C2/m", "cell": {"a": 9.37, "b": 6.319, "c": 7.639, "beta": 122.34}, "sites": [["Cu", "4e", 0.25, 0.25, 0], ["Cu", "4i", 0.0721, 0, 0.2182], ["S", "4i", 0.3976, 0, 0.6843], ["O", "4i", 0.1514, 0, 0.0217], ["O", "4i", 0.2947, 0, 0.4593], ["O", "4i", 0.2962, 0, 0.7768], ["O", "8j", 0.0084, 0.3094, 0.7502]]}}, "values": {"volume_Å3_per_atom": 11.81, "density_g_per_cm3": 4.2, "formation_energy_eV_per_atom": -1.265, "band_gap_eV": 4.79, "least_direct_gap_eV": 5.15, "magnetic_order": "ferromagnetic", "net_spin_moment_μB_per_formula_unit": 2.0, "largest_atomic_spin_moment_μB": 0.79}, "measured": ["Measured at an unlisted temperature: a = 9.370 Å, b = 6.319 Å, c = 7.639 Å and β = 122.34° (Effenberger, Monatshefte für Chemie - Chemical Monthly, 1985; COD 9009694). The relaxed volume is 1.1% smaller. In the measured cell, the relaxed fractional coordinates put every atom within 0.05 Å of its measured place."], "notes_on_the_results": {"notes": ["Relaxed Cu₂O(SO₄): space group C2/m, 16 atoms in the primitive cell, 11.81 Å³ per atom, 4.20 g/cm³", "Neighbours: Cu1 has 6 O (2 at 1.87, 2 at 2.07 and 2 at 2.50 Å) [CuO₆ octahedron, uneven bonds, angles 79 to 101°]. Cu2 has 5 O at 1.89 to 2.13 Å [distorted CuO₅ trigonal bipyramid]. S has 4 O (2 at 1.45 and 2 at 1.48 Å). O1 has 4 Cu (2 at 1.87, 1 at 1.89 and 1 at 2.00 Å). O2 has 1 S at 1.45 Å and 1 Cu at 1.90 Å (S–O–Cu 148°). O3 has 1 S at 1.45 Å and 2 Cu at 2.50 Å. O4 has 1 S at 1.48 Å and 2 Cu at 2.07 and 2.13 Å. The shortest Cu–Cu distance is 2.84 Å.", "Formation energy: −1.265 eV per atom, from fcc Cu (space group Fm-3m), orthorhombic S₈ (space group Fddd) and O₂ molecules.", "Magnetism: ferromagnetic, with a net moment of 2.00 μB per formula unit (μ₀M = 0.247 T). The moments within atomic spheres, whose radii are about 0.4 of each atom's shortest bond and so grow with it, are Cu1 0.79, Cu2 0.79, O1 0.22, O4 0.05 μB. r²SCAN searched the magnetic orders from 15 collinear starts, and its best with opposed spins was then relaxed in r²SCAN0 too. In r²SCAN0 that lies 2.0 meV per Cu above parallel spins. r²SCAN favours opposed spins, so an order that wasn't run in r²SCAN0 may lie lower than either. So that difference isn't given as the energy between orders. In r²SCAN itself, the best order with opposed spins lies 11.7 meV per Cu below parallel spins.", "r²SCAN had relaxed the crystal to 11.91 Å³ per atom.", "Band gap (r²SCAN0): 4.79 eV, from the top of the valence bands at the zone-boundary point k = (1, 0, −0.5) in the majority spin to the bottom of the conduction bands at a point near k = (0.78, 0, −0.44) in the other. At their nearest, the two edges' k-points lie 0.15 Å⁻¹ apart. The least direct gap within one spin is 5.15 eV, at the zone-boundary point k = (1, 0, −0.5). On this structure r²SCAN's gap is 0.54 eV, and its least direct gap within one spin is 0.78 eV. Here k is in the reciprocal axes of the conventional cell."]}, "run_times": {"this_calculation": ["r²SCAN single point, 9 runs: from 12 s (16 atoms, 60 k-points, light settings) to 30 s (32 atoms, 18 k-points, spin-polarised) on 4 vCPUs, summing to 2.9 min.", "r²SCAN single point, 17 runs (spin-polarised): from 5 s (32 atoms, 36 k-points, light settings) to 32 s (32 atoms, 100 k-points) on 16 vCPUs, summing to 3.1 min.", "r²SCAN relaxation, 3 runs (spin-polarised): from 16 s (32 atoms, 24 k-points, 7 steps) to 20 s (16 atoms, 100 k-points, 8 steps) on 16 vCPUs, summing to 53 s.", "r²SCAN0 single point, 3 runs (spin-polarised): from 27 s (16 atoms, 36 k-points) to 1.9 min (16 atoms, 45 k-points) on 16 vCPUs (AMD EPYC), summing to 3.4 min.", "PBEsol+U single point, 4 runs (spin-polarised): from 9 s (16 atoms, 16 k-points) to 26 s (32 atoms, 8 k-points) on 4 vCPUs (Intel Xeon), summing to 66 s.", "PBEsol+U search for the lowest filling of the orbitals, 2 runs (spin-polarised, light settings): 44 s (32 atoms, 8 k-points) and 65 s (16 atoms, 16 k-points) on 4 vCPUs (Intel Xeon).", "r²SCAN0 single point, 2 runs (spin-polarised): 90 s (16 atoms, 36 k-points) and 7.0 min (32 atoms, 18 k-points) on 16 vCPUs (AMD EPYC).", "r²SCAN0 relaxation, 2 runs (spin-polarised): 1.9 min (16 atoms, 36 k-points, 6 steps) and 3.4 min (32 atoms, 18 k-points, 7 steps) on 16 vCPUs.", "r²SCAN single point with band energies, 3 runs (16 atoms, 192 k-points, spin-polarised): from 19 s (bands at 184 k-points) to 19 s (bands at 51 k-points) on 16 vCPUs, summing to 57 s.", "r²SCAN0 single point with band energies (16 atoms, 45 k-points, bands at 4 k-points, spin-polarised): 56 s on 16 vCPUs (Intel Xeon).", "Together these used 6.5 vCPU-hours."]}}